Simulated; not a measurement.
{"formula": "BAs", "space_group": "F-43m", "property": "the optical frequencies, with the atoms that move in each", "method": {"name": "lattice dynamics at Γ, starting from the crystal as relaxed in HSE06", "program": "our DFT code", "run_in": "HSE06", "as_run": ["Our DFT code calculated the vibrations at Γ by perturbation theory in HSE06, for the relaxed crystal."], "in_general": "The harmonic frequencies at the zone centre of the primitive cell are calculated in the ground state's own method and magnetic order, for a metal or an insulator. They leave out the longitudinal shift, anharmonicity and the rest of the zone, so they can't show that a crystal is stable. Against 15 or more crystals' measurements, r²SCAN's and HSE06's highest frequency was typically 2 or 3% off, more if soft. Our DFT code gives the force constants, or VASP the forces on displaced atoms, from which our own scripts take them. The scripts impose the crystal's symmetry and the acoustic sum rule, and find the modes."}, "notes": ["Our DFT code calculated the vibrations at Γ by perturbation theory in HSE06, for the relaxed crystal."], "values": {"lowest_optical_vibration_at_Γ_in_cm⁻¹": 718, "highest_vibration_at_Γ_without_the_longitudinal_shift_in_cm⁻¹": 718}, "structure": {"cell": {"a": 4.772}, "sites": [["B", "4a", 0, 0, 0], ["As", "4c", 0.25, 0.25, 0.25]], "relaxed_in": "HSE06", "starting_structure": "a measured one from the Crystallography Open Database"}, "notes_on_the_results": {"notes": ["Optical vibrations at Γ in cm⁻¹: 718 (×3). Its kinetic energy is 87% B and 13% As. In a polar crystal these are the transverse frequencies.", "Each element's frequency in cm⁻¹, if one of its atoms moved in every primitive cell, all in step, with the other atoms held, as a root mean square over sites and directions: B 671 and As 255. That leaves out the forces between an atom and its own copies, the nearest 3.4 Å away, so an atom that moved alone could be far faster. The root mean square of all the frequencies at Γ, with the three acoustic ones as zero, is 508 cm⁻¹."]}, "run_times": {"this_calculation": ["Our DFT code, HSE06 DFPT Γ-point phonons with their ground state (2 atoms, 7×7×7 k-mesh): 24 s on 16 vCPUs (Intel Xeon)."]}}